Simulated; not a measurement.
{"material": "amorphous Sb₂₁Si₁₆Te₅₆.₇Se₆.₃", "family": "chalcogenide glasses", "design": {"Ge": 0, "As": 0, "Sb": 21, "Si": 16, "Ga": 0, "chalcogens": {"Te": 90, "Se": 10}}, "nominal_atomic_percent": {"Sb": 21, "Si": 16, "Te": 56.7, "Se": 6.3}, "method": "One small cell of this glass, which a learned potential quenched from the melt. r²SCAN-D3 in the DFT code relaxed the atoms without spin, in a cell whose volume the potential had set, and HSE06 was run on the result. A gap lies between a cell's highest filled and lowest empty levels at Γ. The gap without tail states leaves about four orbitals per hundred atoms out of each band. The formation energy is from the elements' crystals, with no correction. The quench is many orders of magnitude faster than any real melt's, and the glass has no hydrogen or pores, so a deposited film may be denser or lighter. This composition may crystallise or unmix when it is really melted. In tests r²SCAN-D3 lowered the potential's resting cells by 20 to 75 meV/atom, so the potential's structures are approximate. No glass with Sb and without Ge was compared with measurements. In such selenides this potential has given Sb four Se at 2.72 Å, where measured Ge–Ga–Sb–Se glasses have three at 2.58 Å, so this network may be its artefact.", "check_against_measurements": "None of these values has been checked against measurements.", "atoms_in_the_cell": {"Sb": 18, "Se": 5, "Si": 13, "Te": 46}, "shows_crystalline_order": false, "formation_energy_ev_per_atom": -0.03, "r2scan_gap_ev": 0.767, "r2scan_gap_without_tail_states_ev": 1.308, "hse06_gap_ev": 1.068, "hse06_gap_without_tail_states_ev": 1.664, "relaxation": {"converged": true, "steps": 13, "energy_change_ev": -1.501, "largest_force_left_ev_per_angstrom": 0.055}, "structure_from_the_learned_potential": {"cubic_cell_side_angstrom": 14.291, "positions_angstrom": {"Sb": [[3.829, 5.146, 6.474], [9.841, 11.934, 13.125], [11.989, 6.902, 5.49], [9.131, 3.025, 2.917], [7.619, 8.92, 13.46], [13.151, 14.269, 13.006], [0.671, 13.407, 6.19], [2.037, 8.887, 0.161], [12.695, 2.841, 6.933], [9.673, 5.55, 6.693], [1.092, 5.853, 3.306], [11.017, 3.118, 12.792], [6.7, 3.25, 13.862], [0.834, 3.504, 0.181], [10.183, 10.422, 5.554], [12.916, 5.05, 8.926], [6.173, 0.262, 2.339], [5.74, 11.711, 12.241]], "Se": [[6.892, 3.374, 11.213], [9.522, 12.175, 7.454], [0.755, 10.813, 11.94], [13.14, 11.626, 6.774], [3.5, 1.651, 9.741]], "Si": [[7.216, 1.135, 11.164], [11.158, 14.207, 5.055], [1.977, 3.233, 9.063], [1.646, 13.0, 0.617], [8.571, 8.03, 3.433], [1.794, 12.133, 4.168], [13.945, 9.345, 10.552], [11.519, 13.2, 7.108], [9.44, 6.902, 10.257], [3.256, 8.71, 4.664], [11.05, 8.268, 11.368], [5.088, 1.767, 8.068], [2.593, 10.031, 10.772]], "Te": [[4.096, 11.815, 9.898], [12.703, 4.54, 4.21], [10.306, 4.5, 9.915], [4.87, 5.419, 14.034], [14.264, 3.241, 10.652], [3.517, 11.287, 0.506], [7.154, 7.313, 1.448], [9.2, 4.633, 0.037], [9.568, 1.814, 5.596], [4.801, 7.783, 6.417], [12.382, 1.811, 0.789], [2.332, 3.426, 2.551], [8.895, 7.907, 8.004], [4.037, 11.113, 4.723], [6.215, 3.935, 7.418], [11.06, 8.132, 3.065], [6.47, 13.868, 5.083], [0.219, 10.415, 3.125], [7.765, 11.605, 0.69], [13.533, 12.25, 0.692], [10.461, 8.87, 13.76], [6.258, 3.02, 2.942], [1.276, 2.664, 6.698], [6.964, 0.223, 8.807], [7.247, 6.791, 11.453], [8.235, 11.353, 10.896], [8.919, 0.533, 1.568], [11.68, 10.281, 9.985], [2.466, 14.163, 2.725], [2.843, 4.32, 12.554], [7.861, 5.871, 4.557], [3.546, 7.564, 2.407], [13.32, 7.139, 11.643], [4.099, 0.801, 5.905], [1.368, 9.046, 8.766], [1.675, 0.375, 13.013], [9.603, 0.694, 11.943], [13.438, 0.584, 4.24], [7.548, 9.95, 4.67], [10.349, 12.404, 3.51], [14.14, 6.117, 0.795], [3.035, 5.5, 9.153], [12.263, 0.6, 8.802], [5.549, 0.188, 12.82], [3.735, 8.29, 12.217], [0.808, 8.709, 5.351]]}}, "structure_relaxed_by_dft": {"cubic_cell_side_angstrom": 14.291, "positions_angstrom": {"Sb": [[3.692, 5.033, 6.22], [9.725, 12.038, 13.563], [11.921, 6.575, 5.447], [9.046, 3.157, 3.112], [7.609, 8.832, 13.399], [13.199, 14.275, 13.161], [0.379, 13.447, 6.432], [2.097, 9.119, 0.173], [12.619, 2.644, 6.773], [9.588, 5.494, 6.777], [1.071, 5.584, 3.255], [10.991, 2.93, 12.917], [6.875, 3.271, 13.908], [0.954, 3.769, 14.076], [10.125, 10.512, 5.484], [13.079, 4.882, 8.777], [6.197, 0.297, 2.388], [5.822, 11.704, 12.362]], "Se": [[6.954, 3.385, 11.21], [9.349, 11.936, 7.579], [1.186, 11.083, 11.787], [12.868, 11.583, 6.846], [3.498, 1.564, 9.599]], "Si": [[7.166, 1.155, 11.174], [10.9, 14.257, 5.192], [1.965, 3.066, 8.804], [1.715, 13.017, 0.717], [8.443, 7.849, 3.532], [1.517, 12.212, 4.384], [14.221, 9.603, 10.562], [11.239, 13.171, 7.225], [9.767, 7.014, 10.269], [3.011, 8.793, 4.542], [11.298, 8.406, 11.451], [5.102, 1.666, 7.951], [2.948, 10.09, 10.633]], "Te": [[4.68, 11.585, 9.689], [12.761, 4.31, 4.029], [10.526, 4.575, 10.0], [4.962, 5.367, 14.025], [0.089, 3.031, 10.515], [3.655, 11.447, 0.77], [7.242, 7.172, 1.408], [9.313, 4.717, 0.029], [9.521, 2.006, 5.81], [4.547, 7.745, 6.229], [12.244, 1.651, 0.895], [2.438, 3.407, 2.115], [9.53, 8.049, 7.987], [3.717, 11.139, 5.014], [6.063, 3.934, 7.408], [10.919, 7.872, 3.133], [6.728, 13.697, 5.05], [14.191, 10.547, 3.293], [7.547, 11.548, 0.869], [13.68, 11.977, 0.478], [10.43, 8.92, 13.794], [6.211, 3.069, 3.015], [1.285, 2.497, 6.458], [7.067, 0.295, 8.789], [7.485, 6.915, 11.253], [8.381, 11.61, 11.102], [8.839, 0.744, 1.553], [11.911, 10.51, 10.173], [2.051, 14.205, 2.897], [3.086, 4.342, 12.313], [7.7, 5.771, 4.752], [3.551, 7.754, 2.292], [13.607, 7.386, 11.672], [4.265, 0.493, 5.867], [1.558, 9.256, 8.681], [1.723, 0.498, 13.177], [9.573, 0.546, 11.975], [13.2, 0.434, 4.301], [7.472, 9.83, 4.681], [9.82, 12.642, 3.618], [0.011, 6.374, 0.769], [2.525, 5.51, 8.723], [12.04, 0.58, 8.863], [5.464, 0.207, 12.79], [3.832, 8.343, 12.28], [0.564, 8.583, 5.169]]}}, "run_times": ["a learned potential's quench at 0.5 K/ps in LAMMPS, 4 melts to a run, 4 runs (399 to 400 atoms): 4,482 to 6,600 s each on 4 vCPUs (AMD EPYC).", "a learned potential's quench of 6 small cells in LAMMPS (79 atoms): 231 s on 4 vCPUs (AMD EPYC).", "r²SCAN-D3 relaxation, 6 runs (77 to 83 atoms): 163 to 682 s each on 16 vCPUs (AMD EPYC, Intel Xeon).", "r²SCAN-D3 single point, 6 runs (77 to 83 atoms): 8 to 21 s each on 16 vCPUs (AMD EPYC, Intel Xeon).", "HSE06 single point, 6 runs (77 to 83 atoms): 30 to 76 s each on 16 vCPUs (AMD EPYC, Intel Xeon)."]}